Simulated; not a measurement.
{"formula": "BaCa2SnBr8", "space_group": "P2/m", "property": "refractive index and optical absorption", "method": {"name": "r²SCAN+rVV10 by independent particles, moved to HSE06's gap, without excitons, local fields, phonons or spin–orbit coupling", "program": "dft", "known_error": "In our tests on 54 crystals with direct gaps over 1.2 eV, it missed the refractive index measured below the gap by 3% on average, while Abbe numbers were about a quarter too high, and absorption near the edge was often only half the measured."}, "notes": ["The onsets share the error of HSE06's gap. In our tests on 31 oxides and halides of Zn, Cd, Ga, In, Ge, Sn or Sb, HSE06's gap was nearly always narrower than the measured one, by 0.55 eV on average.", "Coordinates of k are in the reciprocal axes of the conventional cell.", "The remaining notes are on the crystal's structure and ground state.", "The gap of a halide in r²SCAN+rVV10 is typically 25 to 35% too narrow, by our tests.", "With spin–orbit coupling a gap in r²SCAN+rVV10 is usually too narrow, so it needn't be nearer the real one than the gap without."], "caution": "Some of these results are doubtful; see the notes after them.", "values": {"refractive_index_at_long_wavelengths": 1.9, "electronic_permittivity": 3.62, "refractive_index_at_589_nm": 1.97, "refractive_index_at_589_nm_by_polarisation": {"nearly perpendicular to the ab plane": 1.96, "at 8° from a": 1.97, "along b": 1.98}, "birefringence_at_long_wavelengths": 0.02, "birefringence_at_589_nm": 0.017, "abbe_number": 19, "onset_of_direct_absorption_at_1_per_μm_eV": 3.95, "onset_above_band_gap_eV": 0.0, "onset_of_direct_absorption_at_10_per_μm_eV": 4.18, "direct_absorption_at_589_nm_per_μm": 0, "efficiency_of_an_ideal_solar_cell_0.5_μm_thick_by_direct_absorption_percent": 0.0}, "structure": {"cell": {"a": 6.751, "b": 8.923, "c": 7.015, "beta": 90.38}, "sites": [["Ba", "1a", 0, 0, 0], ["Ca", "2l", 0.5, 0.2562, 0.5], ["Sn", "1b", 0, 0.5, 0], ["Br", "2m", 0.2662, 0, 0.6273], ["Br", "2n", 0.2567, 0.5, 0.6486], ["Br", "4o", 0.2649, 0.2666, 0.1563]], "relaxed_in": "r²SCAN+rVV10", "starting_structure": "a calculated one from the Alexandria database"}, "ground_state": {"method": "r²SCAN+rVV10", "program": "dft", "energy_above_hull_meV_per_atom": 63, "magnetic_order": "none"}, "notes_on_the_results": {"notes": ["Every transition is moved up by 0.52 eV, which makes the least direct gap 3.94 eV, as in HSE06. That is also its band gap.", "The transition across r²SCAN+rVV10's least direct gap, at the zone-boundary point k = (0.5, 0.5, 0), is allowed: its Kane energy 2|p|²/m is 1.96 eV, as a mean over polarisations.", "Some polarisation reaches 1 per μm at 3.94 eV, and at 4.21 eV all of them do, a spread of 0.26 eV. The first polarisation lies at 23° from c and the last at 30° from a, 84° apart.", "Up to 11 eV, the mean ε₂, smoothed by 0.1 eV, has peaks of 3.5 at 4.8 eV, 4.7 at 6.5 eV and 3.8 at 8.7 eV.", "Spin–orbit coupling, which is left out, narrows the least direct gap by 0.09 eV, and may move the onsets by as much."]}, "run_times": {"this_property": ["HSE06 single point with band energies (12 atoms, 16 k-points, bands at 5 k-points): 16 s on 16 vCPUs (Intel Xeon).", "r²SCAN+rVV10 single point with independent-particle optics (12 atoms, 48 k-points, 138 bands, k·p interpolation between the k-points): 98 s on 4 vCPUs (Intel Xeon).", "r²SCAN+rVV10 single point with independent-particle optics (12 atoms, 48 k-points, 1 k-point for the optics, 45 empty bands): 51 s on 4 vCPUs (Intel Xeon).", "Together these used 14 vCPU-minutes."]}}